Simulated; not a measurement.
{"material": "amorphous Ge₂₇Sb₁₈Te₅₅", "nominal_atomic_percent": {"Ge": 27.0, "Sb": 18.0, "Te": 55.0}, "how_its_cells_were_made": "A learned potential (a NEP) cooled 6 melts of about 100 atoms (starting temperature 1200 K) at 2.1 to 6.3 K/ps, under 0.3 GPa, and another, PET-MAD, annealed them. VASP, in r²SCAN+rVV10 without spin, then relaxed each glass's atoms and volume at 0 K. The melts were cooled under a load, which was chosen to bring six trial glasses near their measured densities. So fast a quench leaves more disorder than a real glass has, and the composition may really crystallise or unmix.", "cell": "Number 4 of 4. One cell's values scatter about the glass's.", "atoms_in_the_cell": {"Ge": 27, "Sb": 18, "Te": 55}, "structure": {"method": "A learned potential's quench, last relaxed in r²SCAN+rVV10 by our DFT code.", "cubic_cell_side_angstrom": 14.987, "positions_angstrom": {"Ge": [[4.23, 12.46, 2.78], [0.65, 12.36, 11.28], [11.17, 1.75, 0.74], [13.44, 11.16, 13.7], [6.96, 1.82, 12.39], [5.67, 2.27, 5.32], [11.63, 6.37, 6.82], [1.72, 3.51, 1.05], [2.61, 0.51, 11.54], [9.79, 1.19, 8.78], [12.96, 3.15, 1.88], [11.77, 1.26, 5.02], [13.47, 5.4, 1.02], [14.02, 0.28, 6.13], [0.96, 2.06, 12.71], [10.57, 10.04, 7.3], [11.23, 3.16, 13.18], [2.69, 2.43, 8.41], [6.31, 8.73, 3.12], [5.48, 8.16, 11.35], [8.8, 3.67, 6.09], [12.69, 9.02, 1.29], [12.29, 8.27, 13.84], [9.48, 2.1, 4.25], [4.78, 6.19, 0.68], [1.78, 4.7, 4.99], [2.15, 14.33, 0.21]], "Sb": [[2.18, 0.91, 4.3], [6.69, 10.25, 10.14], [8.79, 10.47, 14.11], [6.91, 2.24, 1.37], [2.8, 7.46, 7.87], [4.6, 10.35, 14.87], [9.47, 11.96, 8.84], [13.93, 8.95, 8.54], [8.21, 5.67, 12.56], [10.62, 11.9, 2.29], [13.83, 3.81, 9.36], [2.79, 10.89, 12.13], [6.17, 14.32, 8.76], [10.21, 6.98, 4.55], [12.45, 1.25, 9.82], [13.46, 13.93, 8.42], [1.7, 10.47, 5.06], [5.45, 6.81, 4.87]], "Te": [[0.4, 2.42, 6.78], [10.78, 13.96, 7.23], [13.29, 11.29, 10.89], [12.23, 0.8, 12.52], [12.68, 3.71, 4.39], [10.42, 9.19, 12.19], [6.6, 6.06, 10.29], [3.21, 2.45, 14.18], [10.91, 3.96, 7.66], [1.57, 10.23, 7.89], [3.84, 13.76, 13.11], [0.06, 1.59, 1.68], [9.11, 9.52, 5.23], [2.39, 7.51, 4.93], [7.16, 2.35, 7.62], [14.22, 6.53, 6.89], [7.42, 0.5, 3.84], [8.05, 6.18, 6.26], [9.12, 3.19, 11.37], [11.21, 6.08, 14.84], [1.56, 14.1, 9.51], [0.62, 13.57, 4.71], [7.46, 12.41, 6.97], [6.3, 8.09, 13.89], [12.99, 10.61, 6.45], [4.48, 11.92, 9.58], [11.83, 14.92, 2.69], [6.98, 11.86, 12.42], [3.52, 4.2, 2.84], [13.75, 7.22, 2.89], [12.32, 5.06, 11.4], [3.81, 8.56, 1.98], [3.72, 4.49, 6.97], [10.46, 12.73, 14.58], [2.9, 8.04, 11.06], [13.42, 11.38, 2.11], [10.11, 9.05, 1.68], [10.84, 7.92, 8.81], [4.04, 0.44, 6.46], [4.44, 11.18, 5.07], [4.66, 1.78, 10.41], [0.74, 9.53, 13.88], [14.28, 7.47, 12.32], [0.64, 5.36, 14.54], [6.41, 11.92, 1.43], [1.4, 3.88, 10.63], [4.16, 0.06, 2.37], [6.26, 4.12, 13.89], [14.87, 13.5, 13.53], [2.13, 11.78, 1.34], [9.45, 3.49, 1.97], [7.0, 6.16, 2.21], [8.41, 14.65, 10.58], [5.32, 8.52, 7.43], [7.9, 0.41, 14.48]]}}, "density": {"method": "The volume that VASP's r²SCAN+rVV10 gave after the learned potential's quench.", "known_error": "It was about 4% under the measured density in 32 chalcogenide glasses and films.", "g_per_cm3": 5.51}, "thermal_conductivity": {"method": "Calculated by the harmonic theory of Allen and Feldman, in r²SCAN+rVV10 without spin, by our plane-wave PAW DFT code. That relaxed the cell's atoms again at its volume, to 0.003 eV/Å, and found its force constants by perturbation theory, at 300 eV and Γ. They were interpolated to 4×4×4 wavevectors. The long-ranged forces of the Born charges are left out in this cell, where the filled and empty levels at that k-point, which may be a defect's, lie within 0.5 eV, and the levels there are smeared by 0.05 eV. A mode's diffusivity sums its couplings to the others by the heat flux, and we gave that sum's delta function a Gaussian's standard deviation of 0.29 meV, which is four spacings of the lower half of the modes. The modes have Bose–Einstein statistics, and the structure is frozen at every temperature. Anharmonicity, the long free paths of sound waves, any electrons' heat and a film's interfaces are left out.", "known_error": "It usually reads low, and it failed its check on changes. For about 35 chalcogenide glasses and films at room temperature, it gave a median of about 0.75 of the measured value, and 0.6 to 1.15 for eight in ten. Most bulk selenides read about 0.7, as did Ge₂Sb₂Te₅, the best-measured film, while one laboratory's films and two Te-rich glasses mostly read high. It followed the changes among bulk Ge–Ga–Se glasses, but among like tellurides it did worse than assuming none. Other temperatures are unchecked, and many such glasses soften or crystallise below 600 K.", "cautions": ["Some of these results are doubtful; see the notes after them."], "at_300_k_w_per_m_k": 0.146, "along_x_y_and_z_at_300_k_w_per_m_k": [0.147, 0.151, 0.141], "by_temperature_w_per_m_k": {"100 K": 0.138, "150 K": 0.143, "200 K": 0.145, "250 K": 0.146, "300 K": 0.146, "400 K": 0.147, "500 K": 0.147, "600 K": 0.147}, "notes_on_the_results": {"cautions": ["In this cell, some interpolated modes away from Γ are imaginary, and are left out."]}}, "notes_on_the_results": {"remarks": ["4 of the 6 melts showed Bragg peaks at first, and ended amorphous only when cooled again, faster.", "2 of the 6 melts ended with crystallites or stacked layers, and are left out."]}, "run_times": ["r²SCAN+rVV10 relaxation, perturbation theory and Allen–Feldman sums in our DFT code (100 atoms): 3,035 s on 16 vCPUs (AMD EPYC)."]}